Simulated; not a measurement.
{"formula": "ZrV2", "space_group": "Fd-3m", "property": "relaxed structure and ground state", "method": {"name": "optB86b-vdW", "program": "VASP 6.6.1", "in_general": "The crystal is relaxed with density functional theory in VASP, a plane-wave PAW code, using optB86b-vdW, a nonlocal van der Waals functional, with spin. DFT starts from a learned potential's guess (PET-MAD or PET-OMat) where that lies near the starting structure, and from the starting structure too where the guess goes far. A few collinear magnetic orders are tried wherever a moment survives, and the relaxation keeps the starting symmetry unless such an order lowers it. All this is at 0 K, for perfectly ordered crystals, without zero-point energy, spin–orbit coupling or a Hubbard U. VASP gives the energies, forces and stresses, and our own optimiser moves the atoms and the cell, with the stress corrected for the finite cutoff."}, "values": {"volume_Å3_per_atom": 16.17, "density_g_per_cm3": 6.61, "formation_energy_eV_per_atom": 0.044, "band_gap_eV": 0.0, "magnetic_order": "none"}, "structure": {"origin_choice": 2, "cell": {"a": 7.295}, "sites": [["Zr", "8a", 0.125, 0.125, 0.125], ["V", "16d", 0.5, 0.5, 0.5]], "relaxed_in": "optB86b-vdW", "starting_structure": "a measured one from the Crystallography Open Database", "before_relaxation": {"space_group": "Fd-3m", "origin_choice": 2, "cell": {"a": 7.439}, "sites": [["Zr", "8a", 0.125, 0.125, 0.125], ["V", "16d", 0.5, 0.5, 0.5]]}}, "measured": ["Measured at an unlisted temperature: a = 7.439 Å (Physica Status Solidi, Sectio A: Applied Research 31, 655, 1975; COD 1539828). The relaxed volume is 5.7% smaller."], "notes_on_the_results": {"notes": ["Relaxed ZrV₂: space group Fd-3m, 6 atoms in the primitive cell, 16.17 Å³ per atom, 6.61 g/cm³", "Neighbours: Zr has 12 V at 3.02 Å and 4 Zr at 3.16 Å. V has 6 V at 2.58 Å and 6 Zr at 3.02 Å [icosahedron].", "Formation energy: 0.044 eV per atom, from hcp Zr (space group P6_3/mmc) and bcc V (space group Im-3m).", "Magnetism: no moments. No lower state came from starting with parallel or opposed spins.", "Band gap (optB86b-vdW): none, so it is a metal. The density of states at the Fermi level, averaged over about 0.1 eV, is 1.80 per eV per atom."]}, "run_times": {"this_calculation": ["VASP, optB86b-vdW single point, 10 runs: from 43 s (6 atoms, 6×6×6 k-mesh, spin-polarised, light settings) to 3.4 min (12 atoms, 108 k-points, spin-polarised, light settings) on 16 vCPUs, summing to 16 min.", "The learned potential PET-OMat, finite-difference Hessian to precondition DFT's relaxation (6 atoms): 7 s on 4 vCPUs (Intel Xeon).", "VASP, optB86b-vdW relaxation (6 atoms, 6×6×6 k-mesh, 3 steps): 1.7 min on 16 vCPUs (Intel Xeon).", "VASP, optB86b-vdW single point with band energies (6 atoms, 8×8×8 k-mesh, bands at 51 k-points): 2.0 min on 16 vCPUs (Intel Xeon).", "Together these used 5.3 vCPU-hours."]}}